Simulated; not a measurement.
{"formula": "Sc4Mo2Si3C3", "space_group": "C2/c", "property": "relaxed structure and formation energy", "method": {"name": "r²SCAN", "program": "dft", "known_error": "On alloys and other crystals with few anions or none in our tests, it missed measured formation enthalpies by 0.05 eV per atom and volumes by 1.5% on average. Its competing phases and elements may have used any of our builds. Put on one zero, their energies agreed within 0.13 meV per atom in nine of ten, but about one magnetic run in fifty ended in another state."}, "notes": ["A learned potential took the relaxation's first steps, and DFT finished it. No distortion of lower symmetry was looked for, except any that an order of spins or orbitals brings, so the crystal may be unstable against one.", "The hull is built from a list of measured and predicted phases of these elements, in the same method. Most of those were relaxed by a learned potential and then loosely by DFT, which in a few left the potential's cell as it was.", "In our tests the cohesive energies of 22 transition metals missed by 0.4 eV per atom on average, and a compound carries its elements' errors in proportion.", "The states at the Fermi level are averaged over about 0.1 eV.", "A label such as Sc1 counts that element's sites, in the structure's order.", "The formation energy is relative to hcp Sc (ferromagnetic in r²SCAN, unlike the real metal; the moments lower that metal by about 40 meV per Sc atom), bcc Mo, diamond Si and graphite.", "Our list of phases has no other structure of this formula, so none was compared."], "values": {"formation_energy_eV_per_atom": -0.66, "energy_above_hull_meV_per_atom": 11, "cohesive_energy_eV_per_atom": 6.01, "band_gap_eV": 0.0, "states_at_fermi_level_per_eV_per_atom": 0.26, "unenhanced_sommerfeld_coefficient_mJ_per_K2_per_mol_of_atoms": 0.61, "density_g_per_cm3": 4.66, "volume_Å3_per_atom": 14.62, "magnetic_order": "none", "dimensions_of_bonding": 3, "is_polar": false, "nearest_neighbours_Å": {"Mo–C": 2.08, "Sc–C": 2.27, "Si–Si": 2.48}, "neighbours": {"Sc1 and Sc2": "3 C at 2.27 to 2.30 Å, 3 Si at 2.85 to 2.91 Å, 4 Mo at 3.00 to 3.31 Å and 5 Sc at 3.16 to 3.30 Å", "Mo": "3 C (1 at 2.08 and 2 at 2.11 Å), 3 Si (1 at 2.63, 1 at 2.64 and 1 at 2.67 Å), 1 Mo at 2.88 Å and 8 Sc at 3.00 to 3.31 Å", "Si1 and Si2": "2 Si at 2.48 to 2.51 Å, 2 Mo at 2.63 to 2.67 Å and 4 Sc at 2.85 to 2.91 Å", "C1": "2 Mo at 2.08 Å (180° apart) and 4 Sc (2 at 2.29 and 2 at 2.30 Å) [CMo₂Sc₄ octahedron, angles 86 to 94°]", "C2": "2 Mo at 2.11 Å and 4 Sc (1 at 2.27, 2 at 2.28 and 1 at 2.29 Å) [CMo₂Sc₄ octahedron, angles 86 to 98°]"}, "lowest_mixture_of_other_formulas": [{"formula": "Sc2Mo3Si4", "space_group": "Pnma", "share_of_atoms": 0.462, "formation_energy_eV_per_atom": -0.745, "structure_is_from": "the Materials Project"}, {"formula": "Sc3C4", "space_group": "P4/mnc", "share_of_atoms": 0.359, "formation_energy_eV_per_atom": -0.554, "structure_is_from": "the Materials Project"}, {"formula": "ScSi", "space_group": "Cmcm", "share_of_atoms": 0.09, "formation_energy_eV_per_atom": -0.87, "structure_is_from": "the Materials Project"}, {"formula": "Sc5Mo2C7", "space_group": "Cmmm", "share_of_atoms": 0.09, "formation_energy_eV_per_atom": -0.564, "structure_is_by_analogy": true}], "energy_above_that_mixture_meV_per_atom": 11}, "structure": {"cell": {"a": 9.613, "b": 5.595, "c": 13.434, "beta": 103.82}, "sites": [["Sc", "8f", 0.1157, 0.0764, 0.0996], ["Sc", "8f", 0.2134, 0.0889, 0.4], ["Mo", "8f", 0.0622, 0.412, 0.9198], ["Si", "4e", 0, 0.8399, 0.25], ["Si", "8f", 0.1304, 0.4568, 0.249], ["C", "4c", 0.25, 0.25, 0], ["C", "8f", 0.0797, 0.2603, 0.4997]], "relaxed_in": "r²SCAN", "before_relaxation": {"source": "a calculated one from the Open Quantum Materials Database", "space_group": "C2/c", "cell": {"a": 9.606, "b": 5.582, "c": 13.495, "beta": 103.7}, "sites": [["Sc", "8f", 0.1155, 0.077, 0.0997], ["Sc", "8f", 0.2138, 0.0884, 0.4001], ["Mo", "8f", 0.0619, 0.4121, 0.9194], ["Si", "4e", 0, 0.8443, 0.25], ["Si", "8f", 0.1324, 0.4549, 0.2491], ["C", "4c", 0.25, 0.25, 0], ["C", "8f", 0.0801, 0.2594, 0.4998]]}}, "notes_on_the_results": {"notes": ["Through its 3 C, each Sc shares edges with 2 Sc and 1 Mo, and corners with 5 Sc (Sc–C–Sc 88 to 180°) and 4 Mo. Through its 3 C, Mo shares edges with 2 Sc and 1 Mo, and corners with 8 Sc and 1 Mo (Mo–C–Mo 180°). That count leaves out Si.", "No lower state came from starting with parallel or opposed spins."]}, "run_times": {"relaxation_and_ground_state": ["The learned potential PET-MAD, first guess at the structure, which DFT may not use (24 atoms): 18 s on 4 vCPUs (AMD EPYC).", "r²SCAN single point (24 atoms, 30 k-points, spin-polarised): 35 s on 4 vCPUs (AMD EPYC).", "r²SCAN single point, 12 runs: from 6 s (24 atoms, 120 k-points, light settings) to 49 s (48 atoms, 60 k-points, spin-polarised, light settings) on 16 vCPUs (AMD EPYC), summing to 4.1 min.", "r²SCAN relaxation (24 atoms, 120 k-points, 6 steps): 20 s on 16 vCPUs (AMD EPYC).", "r²SCAN single point with band energies (24 atoms, 144 k-points, bands at 183 k-points): 31 s on 16 vCPUs (AMD EPYC).", "Together these used 83 vCPU-minutes."]}}